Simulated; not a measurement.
{"formula": "Sc3Al", "space_group": "Immm", "property": "electric field gradients and quadrupole couplings", "method": {"name": "r²SCAN", "program": "dft", "known_error": "In our tests on 74 crystals, 83 quadrupole couplings of various elements lay typically 10% from the measured ones, and within 25% four times in five, though small ones can be far off."}, "notes": ["The gradients are for atoms at rest. Vzz is the tensor's principal value of largest size. A coupling is the size of eQVzz/h, for the isotope's tabulated quadrupole moment Q (Stone, IAEA, INDC(NDS)-0833, 2021). A site's number counts its element's sites in the structure's order."], "caution": "Some of these results are doubtful; see the notes after them.", "values": {"sites": {"Sc1": {"Vzz_1e21_V_per_m2": -2.08, "asymmetry": 0.61, "isotope": "45Sc", "quadrupole_coupling_size_MHz": 11.0, "highest_NQR_line_MHz": 2.27}, "Sc2": {"Vzz_1e21_V_per_m2": 3.4, "asymmetry": 0.08, "isotope": "45Sc", "quadrupole_coupling_size_MHz": 18.1, "highest_NQR_line_MHz": 3.88}, "Al": {"Vzz_1e21_V_per_m2": 0.53, "asymmetry": 0.28, "Vzz_axis": "along a", "isotope": "27Al", "quadrupole_coupling_size_MHz": 1.87, "highest_NQR_line_MHz": 0.554}}}, "structure": {"cell": {"a": 3.532, "b": 4.847, "c": 10.302}, "sites": [["Sc", "2a", 0, 0, 0], ["Sc", "4j", 0.5, 0, 0.2763], ["Al", "2c", 0.5, 0.5, 0]], "relaxed_in": "r²SCAN", "starting_structure": "a calculated one from the Alexandria database"}, "ground_state": {"method": "r²SCAN", "program": "dft", "energy_above_hull_meV_per_atom": 48, "magnetic_order": "none"}, "notes_on_the_results": {"notes": ["By Löwdin's projections, Al's p orbital along the axis of Vzz holds 0.85 electrons, and the two across it 0.99 each on average. These counts move charge from anions to cations, so they compare only between sites with like neighbours, and to about 0.03 electron. In our tests an imbalance of under 0.2 electron followed the gradient poorly.", "At Sc1 and Sc2, a coarser mesh of k-points may change the gradient by up to a quarter, or by 0.04 × 10²¹ V/m² where it is small.", "The remaining notes are on the crystal's structure and ground state.", "The crystal lies 48 meV per atom above another structure of this formula, one from the Materials Project in space group P6_3/mmc."]}, "run_times": {"this_property": ["r²SCAN single point with electric field gradients, 2 runs (4 atoms): 9 s (4,608 k-points) and 25 s (11,979 k-points) on 16 vCPUs (Intel Xeon).", "r²SCAN single point (4 atoms, 2,560 k-points): 29 s on 4 vCPUs (Intel Xeon).", "Together these used 11 vCPU-minutes."]}}